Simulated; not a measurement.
{"property": "adsorption energy", "adsorbate": "HI", "adsorbate_name": "hydrogen iodide", "adsorbate_formula": "HI", "surface": "bare RuAl(110)", "series": ["Adsorption of the hydrogen halides on bare RuAl(110), changing the halogen", "Adsorption of HI on bare silicides and aluminides, changing the compound"], "definition": "The energy of the slab with one adsorbate, less those of the relaxed clean slab and the free adsorbate, so that a negative one means binding. It has no zero-point, thermal or spin–orbit term.", "method": "Plane-wave PAW DFT, with a dipole correction and Gaussian smearing of 0.2 eV, extrapolated to none. r²SCAN+rVV10 relaxed the slabs at a cutoff of 570 eV with a shifted 2×2 mesh, and their energies are single points with a Γ-centred 3×3 mesh. rev-vdW-DF2, vdW-DF2 and RPBE each relaxed the lowest structure and its references again, with no search of its own (so a looser form may be lower in it) and with the slab scaled to its own lattice, at 510 eV (570 for vdW-DF2). The free adsorbate is in a box, at Γ with 0.01 eV of smearing. The DFT code's cutoffs are the middle of a smooth edge, and its single points have its search for lower electronic states. The slab's runs have no spin, though r²SCAN+rVV10 would lower the clean one's free energy at this smearing by 0.04 eV by making it magnetic, which is probably an artefact.", "slab": "The slab was cut from the bulk crystal, with 4 atomic layers. The lowest 2 are held at the bulk's places. Its cell has 32 Ru and 32 Al, and one adsorbate on one side, which is 1.00 per nm².", "search": "The learned potential PET-MAD with D3 and another learned potential proposed poses from 208 starts and 24 further moves. DFT took a few steps in 13 trials, and went on to relax 6. The search was for the whole molecule, and didn't look for its reactions, whose products may lie much lower. Starts were put in contact, so a barrier may lie between the gas and a structure here.", "known_errors": "Against 16 measured energies of NH₃ and small organic molecules on Cu, Ag, Au and Pt, r²SCAN+rVV10 failed our check. It missed them by 0.22 eV on average (31% of their mean), always binding too strongly, and changes between like cases by 0.22 eV (42%). The other methods' errors in the energies were 11% in rev-vdW-DF2, 34% in vdW-DF2 and 55% in RPBE (4 cases). Against the RPA on its own structures, on Cu, Ru, Mo and TiN, r²SCAN+rVV10 bound molecules more strongly by 0.42 eV on average (44%, in 38 cases), and atoms and radicals by 0.45 eV (12%, in 17). rev-vdW-DF2 did so by 21% and 13%. In 70 random cases, two searches that were at least as thorough as this one differed by over 0.05 eV in five (by up to 1.2 eV, or about 50%), and in a sixth only one of them found a minimum with the molecule whole. So a lower structure is missed in a few per cent or more. In 25 cases, 1.3 to 2 times the area moved the energy by 0.02 eV on average (1%), and 0.19 at most. On ten metallic faces two more held layers moved CO's and O's energies by 0.06 eV on average (2%), and by 0.13 at most.", "adsorption_energy_eV": {"r²SCAN+rVV10": -0.92, "rev-vdW-DF2": -0.81, "vdW-DF2": -0.46, "RPBE": -0.25}, "agreement": "The 4 functionals agree on the sign. They span 0.67 eV, or 73% of r²SCAN+rVV10's value.", "lower_product_from_another_start": {"about": "So in r²SCAN+rVV10 the whole adsorbate is at best metastable. The barrier to this wasn't calculated and may be high, and other products may lie lower.", "binding": "It is split into I (bonded to the surface's Ru) and H (bonded to the surface's Ru). Within the adsorbate 1 I–H bond opened.", "energy_from_the_same_zero_eV": {"r²SCAN+rVV10": -3.14, "rev-vdW-DF2": -2.85, "vdW-DF2": -2.1, "RPBE": -2.23}}, "log10_of_the_desorption_rate_per_s": {"about": "Only an estimate, which takes the binding energy for the barrier. Its prefactor of 1e15 per second is assumed, and could be off by two or three powers of ten. Each 0.1 eV of error in the energy is about another, and r²SCAN+rVV10 mostly binds too strongly, so the true rate is probably higher, and may lie outside the range. A reaction may come first.", "150 °C": {"r²SCAN+rVV10": 4, "range_over_the_functionals": [4, 12]}, "300 °C": {"r²SCAN+rVV10": 7, "range_over_the_functionals": [7, 13]}}, "in_r²SCAN+rVV10": {"geometry": {"about": "A bond here is a distance within 0.4 Å of the sum of two covalent radii, or 0.3 Å with H.", "binding": "Its I is bonded to 2 Ru of the surface.", "bonds_to_the_surface": {"adsorbate I to surface Ru": {"ang": [2.72, 2.72], "bond_index_ICOBI": [0.27, 0.27]}}, "height_of_its_lowest_I_over_the_outermost_Al_and_Ru_ang": 2.39, "its_most_changed_bonds_free_and_adsorbed_ang": {"I–H": [[1.612, 1.675]]}, "largest_move_in_the_slab_but_for_H_ang": {"Ru": 0.11}, "shortest_distance_to_its_periodic_images_ang": 9.13}, "parts_of_the_energy_eV": {"straining_the_slab": 0.11, "straining_the_adsorbate": 0.04, "joining_the_two_in_those_shapes": -1.07}, "rVV10's_term_within_the_whole_eV": -0.27, "bader_charges_e": {"net_on_the_adsorbate's_atoms": 0.06, "at_its_closest_bonds_before_and_after": {"adsorbate I": [0.06, 0.15], "surface Ru": [-1.84, -1.76]}}, "dipole_of_the_free_adsorbate_debye": 0.48, "work_function_clean_and_covered_eV": [4.82, 4.24], "d_band_centre_of_the_clean_site_from_the_fermi_level_eV": {"Ru": -0.92}, "vibrations": {"about": "Harmonic and unscaled. The slab is fixed but for atoms bonded to the adsorbate (unless 6.5 or more times as heavy as their partner), so some modes are partly the slab's. The zero-point change is with all of it fixed. The adsorbed list has only modes with over 12% of their kinetic energy on the adsorbate, so it may lack the I–Ru stretching against the surface, in which mostly the slab's lighter atom moves. Modes against the surface are rough, and those under 100 cm⁻¹ aren't listed.", "free_per_cm": [2319], "adsorbed_per_cm": [1869, 445, 354], "change_of_zero_point_energy_on_adsorption_eV": 0.03}, "other_relaxed_structures": [{"binding": "Its I is bonded to 1 Ru of the surface.", "closest_bonds": ["adsorbate I to surface Ru, 2.69 Å"], "energy_from_the_same_zero_eV": -0.9}], "structure": {"about": "In Å, from the slab's nearest atom, with z along the outward normal.", "cell_ang": [[11.907, 0.0, 0.0], [-5.954, 8.42, 0.0], [0.0, 0.0, 23.0]], "adsorbate": ["I -1.45 0.02 2.30", "H -1.47 -1.51 2.99"], "nearest_atoms_of_the_slab": ["Ru 0.00 0.00 0.00", "Ru -2.91 0.00 0.00", "Al -1.45 -2.17 -0.18", "Al -1.46 2.16 -0.17", "Al -4.40 -2.10 -0.08", "Al 1.49 -2.09 -0.08", "Al 1.51 2.08 -0.10", "Al -4.42 2.08 -0.10", "Ru -2.95 -4.24 -0.10", "Ru 0.05 -4.24 -0.10"]}}, "as_the_other_functionals_relaxed_it": {"rev-vdW-DF2": {"lattice_longer_by_percent": 0.5, "bond_from_its_I_to_Ru_ang": 2.75}, "vdW-DF2": {"lattice_longer_by_percent": 2.7, "binding": "Its I is bonded to 1 Ru of the surface.", "bond_from_its_I_to_Ru_ang": 2.91}, "RPBE": {"lattice_longer_by_percent": 1.5, "bond_from_its_I_to_Ru_ang": 2.8}}, "orbital_levels_from_the_vacuum_eV": {"about": "An empty level within 1.2 eV of the vacuum is left out.", "r²SCAN+rVV10": {"free_adsorbate": {"highest_filled": -7.08, "lowest_empty": -1.46}}}, "runs_below": "They are those on the slab with its adsorbate, and any that ran out of memory. The references' had like inputs, and are left out with their warnings. The first steps were stopped after six on purpose, which the DFT code can call a failure.", "run_times": ["relaxations with a learned potential, and not DFT (66 atoms): 17 s on one shared H100.", "search for poses with the learned potential PET-MAD-S 1.6.0 and D3 (66 atoms): 320 s on 16 vCPUs (AMD EPYC).", "r²SCAN+rVV10 first steps from several poses in the DFT code, 4 runs (66 atoms): 161 to 560 s each on 8 vCPUs (AMD EPYC, Intel Xeon).", "r²SCAN+rVV10 relaxation, 2 runs (66 atoms): 101 to 117 s each on 8 vCPUs (AMD EPYC).", "r²SCAN+rVV10 forces at displaced structures, for vibrations, in the DFT code (66 atoms): 878 s on 8 vCPUs (AMD EPYC).", "r²SCAN+rVV10 single point, 3 runs (66 atoms): 216 to 380 s each on 8 vCPUs (AMD EPYC).", "rev-vdW-DF2 relaxation, 2 runs (66 atoms): 63 to 97 s each on 8 vCPUs (AMD EPYC).", "rev-vdW-DF2 single point, 2 runs (66 atoms): 51 to 53 s each on 8 vCPUs (AMD EPYC).", "vdW-DF2 relaxation, 2 runs (66 atoms): 111 to 361 s each on 8 vCPUs (Intel Xeon).", "vdW-DF2 single point, 2 runs (66 atoms): 64 to 83 s each on 8 vCPUs (AMD EPYC).", "RPBE relaxation, 2 runs (66 atoms): 49 to 61 s each on 8 vCPUs (AMD EPYC).", "RPBE single point, 2 runs (66 atoms): 46 to 115 s each on 8 vCPUs (AMD EPYC, Intel Xeon)."]}